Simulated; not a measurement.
{"formula": "Ba7Bi2AsO2", "space_group": "I4/mmm", "property": "plasma frequency and Fermi velocity", "method": {"name": "r²SCAN+rVV10", "program": "The DFT code and BoltzTraP2 26.3.1", "known_error": "In our tests on 28 metals, its plasma frequencies missed the measured ones by 13% in the median and were mostly too high, most of all in the magnets Fe and FeSn, at 1.7 and 2.6 times the measured."}, "notes": ["BoltzTraP2 interpolated the bands from 157 irreducible k-points. The sums over the Fermi surface are at 300 K, without spin–orbit coupling. The plasma frequency is Drude's, unscreened. All electrons are taken to have one mean free path λ, which isn't calculated. Correlations that make electrons heavier are left out."], "structure": {"cell": {"a": 5.301, "c": 28.713}, "sites": [["Ba", "2a", 0, 0, 0], ["Ba", "4e", 0, 0, 0.1986], ["Ba", "8g", 0, 0.5, 0.0915], ["Bi", "4e", 0, 0, 0.3222], ["As", "2b", 0, 0, 0.5], ["O", "4e", 0, 0, 0.0928]], "relaxed_in": "r²SCAN+rVV10", "starting_structure": "a calculated one from the Alexandria database"}, "values": {"plasma_frequency_eV": 1.79, "rms_fermi_velocity_1e5_m_per_s": 3.26, "resistivity_times_mean_free_path_1e-16_ohm_m2": 52.3, "lowest_plasma_frequency_eV": 1.12, "highest_plasma_frequency_eV": 2.05, "resistivity_times_mean_free_path_along_best_axis_1e-16_ohm_m2": 40.5, "resistivity_times_mean_free_path_along_worst_axis_1e-16_ohm_m2": 126}, "ground_state": {"method": "r²SCAN+rVV10", "program": "dft", "energy_above_hull_meV_per_atom": 51, "magnetic_order": "none"}, "notes_on_the_results": {"notes": ["The plasma frequency is 2.05 eV in the ab plane and 1.12 along c, with a root mean square of 1.79. On their own k-mesh, these sums have 0.39 states per eV and atom at the Fermi level.", "The resistivity times λ is 40.5 × 10⁻¹⁶ Ω m² in the ab plane and 126 along c, with a harmonic mean of 52.3.", "The remaining notes are on the crystal's structure and ground state.", "The ground state's Fermi level lies about 0.7 eV above a gap of about 0.8 eV, with 1 electron between them for every 12 atoms."]}, "run_times": {"this_property": ["r²SCAN+rVV10 single point with band energies, 5 runs (12 atoms, 128 k-points): from 9 s (bands at 30 k-points) to 40 s (bands at 157 k-points) on 16 vCPUs (Intel Xeon), summing to 2.2 min.", "BoltzTraP2, band interpolation and Boltzmann transport, 3 runs (12 atoms, 8 bands): from 2 s (30 irreducible k-points) to 3 s (157 irreducible k-points) on 4 vCPUs (Intel Xeon), summing to 7 s.", "Together these used 36 vCPU-minutes."]}}